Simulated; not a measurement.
{"formula": "BaAgAu2Sn", "space_group": "I-4m2", "property": "orbital make-up of the electronic states", "method": {"name": "r²SCAN, with Löwdin's projections of the states", "program": "our DFT code", "known_error": "In our tests on 61 crystals, our DFT code and VASP agreed within 0.05 eV on a centre and 1 point on a share nine times in ten, but another choice of orbitals often changes a share by 10 to 60% of itself, and typically moves a centre by 0.1 eV, or by 0.3 for an early metal's d and 0.7 for a metal's p."}, "notes": ["Our DFT code projects the states on free atoms' orbitals, made orthogonal by Löwdin's method, and our own script averages over energy, so counts and shares are approximate.", "A shell's centre is the mean energy of the middle 80% of its filled states, over all its element's atoms, and its marks are the means around their 10% and 90% points. Its count includes its share of the bonds, so a formally empty shell has one too.", "Energies are from the Fermi level, and states are counted down to −12 eV, or −17 for Ba 5p, Sn 5s and Sn 5p. A shell may have gaps between its marks, so its centre is a mean and needn't be a level. Weight in a distant band can pull a mark far out, and the centre too.", "Densities of states are of both spins, and are converged to about 5%, except beside narrow peaks and in dips. Those at the Fermi level are averaged over about 0.1 eV, so beside a steep edge they take in its tail.", "The rest of the states lies in shells that aren't named, such as most elements' outer s, or in no orbital, as between the atoms. Most metals' empty p shells aren't projected on, so their neighbours' counts and shares take in part of that weight.", "The empty d shell of Ba is projected on for the shares, and not for the counts.", "The d shell of Ba is wide enough to take in part of the neighbours' states, so its weight at the Fermi level can be too high.", "These states are calculated without spin–orbit coupling, which would split Au 5d, Ba 5p and Sn 5p."], "structure": {"cell": {"a": 4.561, "c": 12.153}, "sites": [["Ba", "2a", 0, 0, 0], ["Ag", "2c", 0, 0.5, 0.25], ["Au", "4e", 0, 0, 0.3864], ["Sn", "2d", 0, 0.5, 0.75]], "relaxed_in": "r²SCAN", "starting_structure": "a calculated one from the Alexandria database"}, "values": {"filled_shells": {"Ba 5p": {"electrons_per_atom": 6.0, "centre_eV": -13.72, "lower_mark_eV": -13.8, "upper_mark_eV": -13.4}, "Ag 4d": {"electrons_per_atom": 9.9, "centre_eV": -4.62, "lower_mark_eV": -5.6, "upper_mark_eV": -3.2}, "Au 5d": {"electrons_per_atom": 9.7, "centre_eV": -4.56, "lower_mark_eV": -5.6, "upper_mark_eV": -3.2}, "Sn 5s": {"electrons_per_atom": 1.7, "centre_eV": -7.18, "lower_mark_eV": -8.9, "upper_mark_eV": -2.0}, "Sn 5p": {"electrons_per_atom": 3.2, "centre_eV": -2.83, "lower_mark_eV": -5.9, "upper_mark_eV": -0.3}}, "states_at_the_fermi_level_per_eV_per_atom": 0.42, "mean_states_per_eV_per_atom_in_ranges_from_the_fermi_level": {"−1.5 to 0 eV": 0.43, "−0.3 to 0 eV": 0.39, "0 to 0.3 eV": 0.42, "0 to 1.5 eV": 0.41}, "shares_at_the_fermi_level_percent": {"Sn 5p": 45, "Ba 5d": 19, "Au 5d": 10, "Ag 4d": 2, "Sn 5s": 2, "the rest": 23}, "states_at_the_fermi_level_per_eV_per_atom_of_its_element": {"Ba 5d": 0.39, "Ag 4d": 0.042, "Au 5d": 0.1, "Sn 5s": 0.034, "Sn 5p": 0.93}}, "ground_state": {"method": "r²SCAN", "program": "our DFT code", "energy_above_hull_meV_per_atom": 42, "magnetic_order": "none"}, "notes_on_the_results": {"notes": ["Within 1.5 eV of the Fermi level the density of states, per eV and atom and averaged over about 0.1 eV, is highest (0.54) at +0.75 eV. Within 1.5 eV of the Fermi level it is lowest (0.19) at the lower end of that range."]}, "run_times": {"this_property": ["Our DFT code, r²SCAN single point with density of states, 2 runs (5 atoms, 8×8×8 k-mesh, 15×15×15 k-mesh for the density of states): 57 to 61 s each on 4 vCPUs (AMD EPYC).", "Of these, the runs added for the analysis of the shells (methods run: r²SCAN) used 3.8 vCPU-minutes.", "Of these, the runs added for the analysis of the Fermi level (methods run: r²SCAN) used 4.1 vCPU-minutes.", "A calculation may also rest on runs that weren't added for it."]}}